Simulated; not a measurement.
{"formula": "KOH·4H2O", "space_group": "P2_1/c", "property": "orbital make-up of the electronic states", "method": {"name": "r²SCAN+rVV10, with Löwdin's projections of the states", "program": "our DFT code", "known_error": "In our tests on 61 crystals, our DFT code and VASP agreed within 0.05 eV on a centre and 1 point on a share nine times in ten, but another choice of orbitals often changes a share by 10 to 60% of itself, and typically moves a centre by 0.1 eV, or by 0.3 for an early metal's d and 0.7 for a metal's p."}, "notes": ["Our DFT code projects the states on free atoms' orbitals, made orthogonal by Löwdin's method, and our own script averages over energy, so counts and shares are approximate.", "A shell's centre is the mean energy of the middle 80% of its filled states, over all its element's atoms, and its marks are the means around their 10% and 90% points. Its count includes its share of the bonds, so a formally empty shell has one too.", "What a shell has below the lowest energy that is counted, as in the 2s bands of N, O and F, is left out, so its count can be short.", "Energies are from the valence-band top, and states are counted down to −12 eV, or −17 for K 3p. A shell may have gaps between its marks, so its centre is a mean and needn't be a level. Weight in a distant band can pull a mark far out, and the centre too.", "The shares of the highest filled and the lowest empty state are means over any states that are degenerate with them. Those within 0.3 eV can differ, since a flatter band nearby can outweigh that state.", "The remaining notes are on the crystal's structure and ground state.", "The gap in r²SCAN+rVV10 is typically 20 to 30% too narrow, by our tests."], "caution": "Some of these results are doubtful; see the notes after them.", "values": {"filled_shells": {"K 3p": {"electrons_per_atom": 6.0, "centre_eV": -10.74, "lower_mark_eV": -10.8, "upper_mark_eV": -10.6}, "O 2p": {"electrons_per_atom": 5.1, "centre_eV": -2.69, "lower_mark_eV": -6.7, "upper_mark_eV": -0.3}, "H 1s": {"electrons_per_atom": 0.4, "centre_eV": -5.99, "lower_mark_eV": -7.0, "upper_mark_eV": -3.2}}, "shares_within_0.3_eV_of_the_valence_band_top_percent": {"O 2p": 98, "H 1s": 1, "the rest": 1}, "shares_within_0.3_eV_of_the_conduction_band_bottom_percent": {"H 1s": 28, "O 2p": 3, "the rest": 69}, "shares_of_the_highest_filled_state_percent": {"O 2p": 98, "H 1s": 1, "the rest": 1}, "shares_of_the_lowest_empty_state_percent": {"H 1s": 26, "O 2p": 1, "the rest": 72}}, "structure": {"cell": {"a": 6.83, "b": 10.943, "c": 7.088, "beta": 98.21}, "sites": [["K", "4e", 0.0836, 0.1566, 0.1485], ["O", "4e", 0.0506, 0.0775, 0.7773], ["O", "4e", 0.1575, 0.6633, 0.0562], ["O", "4e", 0.3415, 0.1836, 0.4778], ["O", "4e", 0.3735, 0.6353, 0.5143], ["O", "4e", 0.4301, -0.0008, 0.717], ["H", "4e", 0.0298, 0.6027, 0.8426], ["H", "4e", 0.1789, 0.0552, 0.7431], ["H", "4e", 0.2393, 0.7364, 0.0458], ["H", "4e", 0.2535, 0.5998, 0.1094], ["H", "4e", 0.3849, 0.12, 0.5757], ["H", "4e", 0.4471, 0.2451, 0.4866], ["H", "4e", 0.3928, 0.5871, 0.3983], ["H", "4e", 0.4388, 0.585, 0.6239], ["H", "4e", 0.4767, 0.0483, 0.344]], "relaxed_in": "r²SCAN+rVV10", "starting_structure": "a measured one from the Crystallography Open Database"}, "ground_state": {"method": "r²SCAN+rVV10", "program": "our DFT code", "energy_above_hull_meV_per_atom": 0, "magnetic_order": "none"}, "notes_on_the_results": {"notes": ["The highest energy at which K 3p holds most of the states is −10.59 eV, and the next band begins 3.45 eV above that.", "The rest of the states lies in shells that aren't named, such as most elements' outer s, or in no orbital, as between the atoms. At the conduction-band bottom it is so large that the named shells are a poor description. Most metals' empty p shells aren't projected on, so their neighbours' counts and shares take in part of that weight.", "The remaining notes are on the crystal's structure and ground state.", "Its volume ends 6% smaller than in the measured structure from which it began. The calculation leaves out thermal and zero-point expansion."]}, "run_times": {"this_property": ["Our DFT code, r²SCAN+rVV10 single point with density of states (60 atoms, 48 k-points, 320-point k-mesh for the density of states): 68 s on 16 vCPUs (AMD EPYC)."]}}